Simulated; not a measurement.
{"property": "binding of a point defect to a dislocation", "host": "SiC", "host_structure": "4H", "dislocation": "basal 90° Shockley partial", "burgers_vector": "1/3⟨1-100⟩, 1.78 Å long", "line": "⟨11-20⟩", "glide_plane": "(0001)", "core": "C core", "form": "glide set, with the single-period reconstruction, which in r²SCAN lies 0.08 eV/Å above the lowest form found", "defect": "Sc in place of Si", "series": ["Substitutes for Si, and its vacancy, at the basal 90° Shockley partial (C core; single period) in 4H-SiC, by defect", "Sc in place of Si at the dislocations of 4H-SiC, by dislocation"], "definition": "The defect's energy in the perfect crystal less that at its best place found at the core, each over the same cell without it, so that a positive value means attraction. The defect is defined by the atoms added and removed, and may take any shape. The main value has the Fermi level at the middle of each method's own gap, and on each side the charge that HSE06 makes stable there, among those found. The cores' own bands keep their filling.", "cell": "A periodic cell of 896 atoms, 12.3 Å long along the line, has two straight dislocations of opposite sign, joined by a ribbon of single Shockley stacking fault. Each lies 19 Å from the nearest other, and the cell was strained to cancel its mean stress, except along the line. The two cores are chemically unlike. One dislocation takes the defect.", "method": "Plane-wave PAW DFT in our DFT code, at 0 K, with no vibrations or spin–orbit coupling. Every run has a cutoff of 330 eV (the middle of its fade, and below the program's default for many elements) and Gaussian smearing of 0.01 eV. r²SCAN relaxed the structures, at its own lattice. The values in HSE06 and a dielectric-dependent r²SCAN hybrid (15.1% exact exchange, which is 1/ε∞ in r²SCAN) are single points on those. Each supercell's energy follows our DFT code's search for lower electronic states, magnetic ones included. The reference is a perfect supercell of 896 atoms with the same length along the line. Forces are under 0.02 eV/Å, at the k-point (¼, ¼, ¼). Charged cells have Kumagai and Oba's correction, with r²SCAN's static permittivity (a mean of 10.0), and the two cells are aligned by the potential at the atoms farthest from the cores. A charge counts only where our own test finds its carriers bound to the defect, and not spread through the cell or along a core. A carrier that only a hybrid's own relaxation would trap is missed.", "search": "At the core the learned potential PET-MAD made 56 relaxations, from unlike sites and from random leaps. At each charge of the main search another learned potential relaxed 33 starts. DFT relaxed 12 structures: the lowest of those and some sites picked for their strain or bonding, and at other charges its own lowest and some with a bond opened. The perfect crystal was searched likewise, with 6 in DFT.", "known_errors": "This kind of calculation missed its small check against measurements. In Si, r²SCAN binds neutral O 44% and neutral B 90% more strongly than measured, and neutral Au 53% more weakly, though measurements average over sites. A weaker check of sites, mostly against images of nitride alloys, passed with 9 of 10: in eight cases in GaN, AlN and diamond (four from one experiment) r²SCAN puts the solute on the observed side of the core, as its size alone would, and in GaN it picks the dislocation that gathers more Al, but not the one that gathers more Mg. Binding energies in other hosts, and the charge levels, are unchecked. In 15 repeats, a cell with 1.8 times the atoms changed r²SCAN's binding by 0.025 eV (3%) on average, and by up to 0.08 eV (20%) for a charged dopant in GaAs. In 5, a longer line changed it by 0.016 eV (1%) on average. In 29 random cases, two searches from different seeds, one twice as wide and neither with exchanges of atoms, gave main values within 0.05 eV in 25. For a vacancy and an interstitial in SiC they differed by 0.6 and 0.7 eV (19 and 66%). In 6 cases the energy at some charge differed by over 0.1 eV, so the other charges and the levels are less sure. On 67 bindings in 14 semiconductors, r²SCAN in VASP differed by 0.024 eV (2%) on average, and at most by 0.18 eV (43%), for Cu in InP. That leaves out five in which VASP ended in another spin state, and those in which it gave no value. In 58 tests of r²SCAN, PBEsol and RPBE on small cells, these settings gave forces within 0.5% of those at 600 eV with the default cores.", "charge": {"at_the_core": -1, "in_the_perfect_crystal": -1}, "binding_energy_eV": {"r²SCAN": 1.17, "HSE06": 1.16, "dielectric-dependent r²SCAN hybrid": 1.17}, "by_charge": {"+1": {"r²SCAN at the core": "leaves holes in a band", "r²SCAN in the perfect crystal": "leaves holes in a band"}, "0": {"r²SCAN at the core": "4 C at 2.05–2.29 Å, 1.0 μB", "r²SCAN in the perfect crystal": "4 C at 2.10–2.15 Å, 1.0 μB", "binding_eV": {"r²SCAN": 1.92, "HSE06": 2.08}}, "−1": {"r²SCAN at the core": "4 C at 2.05–2.21 Å, 0.0 μB", "r²SCAN in the perfect crystal": "4 C at 2.11–2.14 Å, 0.0 μB", "binding_eV": {"r²SCAN": 1.17, "HSE06": 1.16}}}, "charge_levels": {"about": "Transitions between the charges that count, in eV above the perfect crystal's valence edge, so with no shallow, hydrogen-like ones. HSE06 has only the charges that r²SCAN makes stable in or near its gap, at the core or in the crystal. The core's are given only within the window in which the clean core stays neutral, as judged by the clean array's bands and by opening a bond to trap two carriers.", "r²SCAN": {"crystal's_gap": 2.61, "in_the_perfect_crystal": {"0/−1": 0.23}, "window": [0.51, 2.07], "at_the_core": {"0/−1": 0.98}, "binding_eV_with_the_Fermi_level_at_the_window's_ends": [1.64, 1.17]}, "HSE06": {"crystal's_gap": 3.14, "in_the_perfect_crystal": {"0/−1": 0.38}, "window": [0.51, 2.61], "at_the_core": {"0/−1": 1.3}, "binding_eV_with_the_Fermi_level_at_the_window's_ends": [1.95, 1.16]}}, "structures_in_r²SCAN": {"about": "Of the main states. Atoms are given in Å from the guest, with z along the line, and at the core y normal to (0001). The crystal's nearest neighbours are 1.89 Å apart. A Löwdin charge depends on its basis, and suits only a comparison of the two places.", "clean_core": {"period_ang": 3.08, "in_6.16_ang_of_line": {"rings_of_3_4_5_or_7_atoms": {"5": 2, "7": 6}, "atoms_without_their_four_usual_neighbours": {"C bonded to 1 C and 3 Si": 4}}, "shortest_and_longest_bonds_ang": {"Si–C": [1.82, 1.99], "C–C": [1.72, 1.72]}, "least_and_greatest_bond_angle_deg": [96, 134]}, "at_the_core": {"ang_from_the_core's_middle": 1.7, "side": "away from the extra half-plane (stretched)", "clean_site's_Voronoi_volume_percent_over_the_crystal's": 2.1, "clean_site's_neighbours": {"C": 4}, "electron's_potential_energy_at_the_clean_site_over_the_far_atoms'_eV": -0.12, "nearest_atoms": "4 C at 2.05–2.21 Å", "ang_off_its_site": 0.14, "host_atoms_that_moved_over_0.3_bonds": 0, "Lowdin_charge_e": 1.01, "moment_added_to_the_cell_muB": 0.0, "charge_correction_eV": 0.06, "atoms": ["Sc 0.00 0.00 0.00", "C 0.80 -0.79 1.71", "C 0.21 2.12 0.41", "C 1.00 -0.86 -1.75", "C -2.10 -0.63 0.33", "C 2.33 -0.76 0.88", "Si 0.43 -2.60 -1.23", "Si -0.71 2.61 -1.13", "Si 0.04 0.00 -2.98", "Si -2.77 0.08 -1.20", "C -0.49 -3.14 0.36", "Si -0.02 0.02 3.21", "Si 0.38 -2.58 1.92", "Si 3.17 -0.02 -0.76", "Si 2.03 2.55 0.54", "C 0.19 1.91 -2.70", "Si -0.71 2.61 1.92", "Si -2.21 -2.46 0.38", "Si -2.79 0.08 1.86", "C -1.86 -0.57 -2.77"]}, "in_the_perfect_crystal": {"nearest_atoms": "4 C at 2.11–2.14 Å", "ang_off_its_site": 0.08, "host_atoms_that_moved_over_0.3_bonds": 0, "Lowdin_charge_e": 1.06, "moment_added_to_the_cell_muB": 0.0, "charge_correction_eV": 0.06, "atoms": ["Sc 0.00 0.00 0.00", "C 1.02 -0.63 1.74", "C 1.02 -0.63 -1.74", "C -2.02 -0.63 0.00", "C 0.01 2.14 0.00", "C 0.00 -3.03 0.00", "Si -1.82 -2.45 0.00", "Si 0.92 -2.45 1.58", "Si 0.92 -2.44 -1.58", "Si 0.02 0.07 3.10", "Si 0.02 0.07 -3.10", "Si -2.70 0.07 1.54", "Si -2.70 0.07 -1.54", "Si 2.70 0.07 1.57", "Si 2.70 0.07 -1.57", "Si -0.88 2.62 1.53", "Si -0.88 2.62 -1.53", "Si 1.78 2.62 0.00"]}}, "run_times": ["r²SCAN relaxation of the host alone in the dipole's cell, with a search for lower electronic states, in our DFT code (896 atoms): 529 s on 32 vCPUs (AMD EPYC).", "a search of a defect's sites and shapes, with the learned potential PET-MAD, 2 runs (896 atoms): 211 to 218 s each on 16 vCPUs (Intel Xeon).", "r²SCAN relaxation of the defect in the dipole's cell, with a search for lower electronic states, in our DFT code, 12 runs (896 atoms): 51 to 231 s each on one H100.", "relaxations with a learned potential, and not DFT, 6 runs (896 atoms): 9 to 14 s each on one shared H100.", "HSE06 single point of the defect in the dipole's cell, with a search for lower electronic states, in our DFT code, 2 runs (896 atoms): 67 to 70 s each on one H100.", "HSE06 single point of the host alone in the dipole's cell, with a search for lower electronic states, in our DFT code (896 atoms): 61 s on one H200.", "r²SCAN relaxation of carriers that the clean core traps, in the dipole's cell, with a search for lower electronic states, in our DFT code, 2 runs (896 atoms): 3,020 to 3,118 s each on 32 vCPUs (AMD EPYC).", "dielectric-dependent r²SCAN hybrid single point of the defect in the dipole's cell, with a search for lower electronic states, in our DFT code (896 atoms): 89 s on one H100.", "dielectric-dependent r²SCAN hybrid single point of the host alone in the dipole's cell, with a search for lower electronic states, in our DFT code (896 atoms): 83 s on one H100.", "r²SCAN relaxation of the host alone in the perfect supercell, with a search for lower electronic states, in our DFT code (896 atoms): 455 s on 32 vCPUs (AMD EPYC).", "r²SCAN relaxation of the defect in the perfect supercell, with a search for lower electronic states, in our DFT code, 6 runs (896 atoms): 39 to 227 s each on one H100.", "HSE06 single point of the defect in the perfect supercell, with a search for lower electronic states, in our DFT code, 2 runs (896 atoms): 65 to 111 s each on one H100.", "HSE06 single point of the host alone in the perfect supercell, with a search for lower electronic states, in our DFT code (896 atoms): 61 s on one H200.", "dielectric-dependent r²SCAN hybrid single point of the defect in the perfect supercell, with a search for lower electronic states, in our DFT code (896 atoms): 91 s on one H100.", "dielectric-dependent r²SCAN hybrid single point of the host alone in the perfect supercell, with a search for lower electronic states, in our DFT code (896 atoms): 88 s on one H100."]}